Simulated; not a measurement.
{"formula": "Ag2CdSnTe3S", "space_group": "Cm", "property": "dielectric response", "method": {"name": "r²SCAN perturbation theory for the field, and r²SCAN+rVV10 finite displacements for the vibrations, at 0 K", "program": "dft", "known_error": "In our tests against measurements, in r²SCAN, electronic permittivities were typically 5% off (81 crystals)."}, "notes": ["The remaining notes are on the crystal's structure and ground state.", "The ground state's two gaps alone don't show whether spin–orbit coupling has inverted the bands.", "r²SCAN+rVV10 puts Cu's and Ag's filled d levels too high, so such a compound's gap is typically 0.6 to 1.1 eV too narrow, and can close."], "caution": "Some of these results are doubtful; see the notes after them.", "structure": {"cell": {"a": 8.717, "b": 8.92, "c": 7.634, "beta": 124.19}, "sites": [["Ag", "4b", 0, 0.2223, 0], ["Cd", "2a", 0.4851, 0, 0.4593], ["Sn", "2a", 0.0106, 0, 0.4704], ["Te", "2a", 0.6248, 0, 0.2001], ["Te", "4b", 0.1201, 0.2478, 0.7316], ["S", "2a", 0.1262, 0, 0.2415]], "relaxed_in": "r²SCAN+rVV10", "starting_structure": "a calculated one from the Open Quantum Materials Database"}, "values": {"static_permittivity": null, "electronic_permittivity": null, "ionic_permittivity": null, "refractive_index": null, "principal_refractive_indices": null, "birefringence": null, "reflectance_below_the_gap": null, "electronic_polarisability_Å3_per_formula_unit": null, "static_permittivity_tensor": null, "electronic_permittivity_tensor": null, "born_charges_e": null, "infrared_active_frequencies_cm-1": null, "permittivity_that_each_adds": null, "other_optical_frequencies_cm-1": null, "highest_polar_longitudinal_frequency_cm-1": null}, "ground_state": {"method": "r²SCAN+rVV10", "program": "dft", "energy_above_hull_meV_per_atom": 53, "magnetic_order": "none"}, "notes_on_the_results": {"notes": ["The numbers that follow are only as calculated, and are too unsure to count as results. In r²SCAN+rVV10 the least direct gap is only 0.26 eV, under our limit of 0.3 eV, below which the response to a field may not be converged.", "Electronic permittivity ε∞, with the ions held: 10.34 along b, and from 9.99 to 10.83 in the plane of a and c, with a mean of 10.38. Well below the gap and above the vibrations, the mean gives a refractive index of 3.222, and the birefringence is 0.130. The least direct gap is only 0.26 eV in r²SCAN, whose gaps are usually too narrow, so the electronic permittivity and the figures that follow from it may be too large. In our tests r²SCAN's ε∞ was 7% above measurement in GaAs, but 29% in Cu₂O, whose band edge has d states.", "Born charges in e, as means over directions: Ag +1.19, Cd +2.40 (principal values +1.90, +2.63 and +2.68), Sn +2.89, Te1 −1.65 (principal values −2.33, −1.48 and −1.15), Te2 −1.69 (principal values −2.48, −1.70 and −0.89), S −2.63 (principal values −3.70, −2.33 and −1.87).", "Static permittivity, with the ions free and the cell held: 13.8 along b, and from 12.9 to 13.3 in the plane of a and c, with a mean of 13.4. Of the 2.97 that the ions add to the mean permittivity, 0.40 comes from the vibration at 118 cm⁻¹ (kinetic energy 36% Ag, 30% Cd and 30% Te), 0.32 from that at 301 cm⁻¹ (83% S and 16% Sn) and 0.28 from that at 247 cm⁻¹ (90% S). The lowest vibration that adds 0.1 or more is at 35 cm⁻¹ (62% Ag and 24% Te), and adds 0.22. The polar vibrations' mean frequency, weighted by what each adds and taken over inverse squares, is 93 cm⁻¹. That leaves out those under 35 cm⁻¹, which together add only 0.03.", "Optical vibrations at Γ, without the longitudinal shift, run from 26 to 301 cm⁻¹, and number 21. The lowest optical vibration's kinetic energy is 51% Ag, 31% Te and 14% Cd, and the highest one's 83% S and 16% Sn. With the field that a long polar wave brings, the highest frequency in any direction is 316 cm⁻¹.", "Spin–orbit coupling may invert the bands, and these values, which leave it out, could then be far off."]}, "run_times": {"this_property": ["r²SCAN+rVV10 finite-difference Γ-point phonons with their ground state (8 atoms, 144 k-points): 3.2 min on 16 vCPUs (AMD EPYC).", "r²SCAN DFPT permittivity and Born charges with their ground state (8 atoms, 144 k-points, 1,210-point k-mesh for the density and further k-points of its own for the field's response): 2.9 min on 16 vCPUs (AMD EPYC).", "Together these used 97 vCPU-minutes."]}}